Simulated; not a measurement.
{"formula": "Ti8GeSb2", "space_group": "C2/m", "property": "orbital make-up of the electronic states", "method": {"name": "r²SCAN, with Löwdin's projections of the states", "program": "our DFT code", "known_error": "In our tests on 61 crystals, our DFT code and VASP agreed within 0.05 eV on a centre and 1 point on a share nine times in ten, but another choice of orbitals often changes a share by 10 to 60% of itself, and typically moves a centre by 0.1 eV, or by 0.3 for an early metal's d and 0.7 for a metal's p."}, "notes": ["Our DFT code projects the states on free atoms' orbitals, made orthogonal by Löwdin's method, and our own script averages over energy, so counts and shares are approximate.", "A shell's centre is the mean energy of the middle 80% of its filled states, over all its element's atoms, and its marks are the means around their 10% and 90% points. Its count includes its share of the bonds, so a formally empty shell has one too.", "Energies are from the Fermi level, and states are counted down to −17 eV. A shell may have gaps between its marks, so its centre is a mean and needn't be a level. Weight in a distant band can pull a mark far out, and the centre too.", "Densities of states are of both spins, and are converged to about 5%, except beside narrow peaks and in dips. Those at the Fermi level are averaged over about 0.1 eV, so beside a steep edge they take in its tail.", "The rest of the states lies in shells that aren't named, such as most elements' outer s, or in no orbital, as between the atoms. Most metals' empty p shells aren't projected on, so their neighbours' counts and shares take in part of that weight.", "These states are calculated without spin–orbit coupling, which would split Sb 5p.", "The remaining notes are on the crystal's structure and ground state.", "r²SCAN can give a metal moments that are too large, or that the real one lacks, and can choose the wrong order."], "caution": "The crystal's structure or ground state is in some doubt; see the notes after the results.", "structure": {"cell": {"a": 15.746, "b": 4.713, "c": 5.187, "beta": 94.72}, "sites": [["Ti", "4i", 0.0862, 0, 0.5433], ["Ti", "4i", 0.1675, 0, 0.0996], ["Ti", "4i", 0.2659, 0, 0.6656], ["Ti", "4i", 0.4581, 0, 0.7456], ["Ge", "2a", 0, 0, 0], ["Sb", "4i", 0.3485, 0, 0.2104]], "relaxed_in": "r²SCAN", "starting_structure": "a calculated one from the Alexandria database"}, "values": {"filled_shells": {"Ti 3d": {"electrons_per_atom": 3.0, "centre_eV": -1.44, "lower_mark_eV": -4.1, "upper_mark_eV": -0.4}, "Ge 4s": {"electrons_per_atom": 1.4, "centre_eV": -9.15, "lower_mark_eV": -9.9, "upper_mark_eV": -6.4}, "Ge 4p": {"electrons_per_atom": 3.3, "centre_eV": -3.1, "lower_mark_eV": -5.3, "upper_mark_eV": -1.2}, "Sb 5s": {"electrons_per_atom": 1.5, "centre_eV": -10.67, "lower_mark_eV": -11.2, "upper_mark_eV": -7.6}, "Sb 5p": {"electrons_per_atom": 3.7, "centre_eV": -4.17, "lower_mark_eV": -5.5, "upper_mark_eV": -2.0}}, "states_at_the_fermi_level_per_eV_per_atom": 0.63, "mean_states_per_eV_per_atom_in_ranges_from_the_fermi_level": {"−1.5 to 0 eV": 1.07, "−0.3 to 0 eV": 0.53, "0 to 0.3 eV": 0.86, "0 to 1.5 eV": 1.0}, "shares_at_the_fermi_level_percent": {"Ti 3d": 90, "Sb 5p": 2, "Ge 4p": 1, "the rest": 7}, "states_at_the_fermi_level_per_eV_per_atom_of_its_element": {"Ti 3d": 0.78, "Ge 4s": 0.008, "Ge 4p": 0.07, "Sb 5s": 0.009, "Sb 5p": 0.072}}, "ground_state": {"method": "r²SCAN", "program": "our DFT code", "energy_above_hull_meV_per_atom": 85, "magnetic_order": "ferrimagnetic"}, "notes_on_the_results": {"notes": ["Within 1.5 eV of the Fermi level the density of states, per eV and atom and averaged over about 0.1 eV, is highest (1.64) at −0.90 eV. It stays above half of that from −1.78 to −0.48 eV, which reaches beyond those 1.5 eV. Within 1.5 eV of the Fermi level it is lowest (0.51) at −0.15 eV.", "The remaining notes are on the crystal's structure and ground state.", "In its magnetic order, a distortion shifts atoms by up to 0.01 Å, which is averaged out in the structure that is given."]}, "run_times": {"this_property": ["Our DFT code, r²SCAN single point with density of states (11 atoms, 448 k-points, 2,925-point k-mesh for the density of states, spin-polarised): 6.0 min on 16 vCPUs (AMD EPYC)."]}}